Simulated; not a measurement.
{"formula": "BaZnF4", "space_group": "Pnma", "property": "Bader charges", "method": {"name": "r²SCAN, with Bader's analysis of the density", "program": "our DFT code", "known_error": "In our tests on over 100 crystals, our DFT code's and VASP's mean charges of an element differed by 0.01 e in the median, and by about 0.3 e at most, in perchlorates, where our DFT code's match a calculation with all the electrons."}, "notes": ["A Bader charge is not an oxidation state: in a salt it's usually smaller, and in an alloy it also counts how the atoms share the space.", "Our own script averages the atoms' charges, and gives any maximum of the density on a bond between two like atoms of a non-metal or metalloid to those atoms.", "The remaining notes are on the crystal's structure and ground state.", "The gap of a halide in r²SCAN is typically 25 to 35% too narrow, by our tests."], "caution": "The crystal's structure or ground state is in some doubt; see the notes after the results.", "structure": {"cell": {"a": 5.763, "b": 4.24, "c": 14.493}, "sites": [["Ba", "4c", 0.2494, 0.25, 0.1029], ["Zn", "4c", 0.2823, 0.25, 0.8393], ["F", "4c", 0.0167, 0.25, 0.9267], ["F", "4c", 0.1054, 0.25, 0.7245], ["F", "4c", 0.2132, 0.25, 0.3306], ["F", "4c", 0.4928, 0.25, 0.9455]], "relaxed_in": "r²SCAN", "starting_structure": "a calculated one from the Open Quantum Materials Database"}, "values": {"mean_charges_e": {"Ba": 1.74, "Zn": 1.5, "F": -0.81}, "mean_basin_volumes_Å3": {"Ba": 23.5, "Zn": 8.6, "F": 14.1}}, "ground_state": {"method": "r²SCAN", "program": "our DFT code", "energy_above_hull_meV_per_atom": 8, "magnetic_order": "none"}, "notes_on_the_results": {"notes": ["The remaining notes are on the crystal's structure and ground state.", "The crystal's relaxation began in space group P2_1/c with 24 atoms in the primitive cell, and ended within 0.03 Å of the higher symmetry of space group Pnma.", "Another structure of this formula, a measured one (COD 2104455) in space group Cmc2_1, lies 6 meV per atom below the crystal."]}, "run_times": {"this_property": ["Our DFT code, r²SCAN single point with Bader charges (24 atoms, 112 k-points): 7 s on 16 vCPUs (AMD EPYC)."]}}